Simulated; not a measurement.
{"formula": "YV2Ir2", "space_group": "I4/mmm", "property": "Mössbauer parameters", "of": {"nucleus": "193Ir"}, "method": {"name": "r²SCAN", "program": "dft", "known_error": "These runs use the DFT code's usual PAW data, as the ground state did."}, "notes": ["The hyperfine field rests on the calculated magnetic order, leaves out its orbital and dipolar parts, which can be as large, and isn't given as a value. It has hardly been tested at this nucleus, and may be several times off.", "Spin–orbit coupling is left out, which can move the gradients at and beside Ir. In our tests it moved some heavy elements' by next to nothing, and Bi's in Bi₂Se₃ by over half.", "The gradients are those of the magnetic state, whose order, uneven filling of the orbitals or slight distortion can give a site a gradient or an asymmetry that the structure's symmetry forbids."], "caution": "The crystal's structure or ground state is in some doubt; see the notes after the results.", "structure": {"cell": {"a": 4.192, "c": 10.237}, "sites": [["Y", "2a", 0, 0, 0], ["V", "4d", 0, 0.5, 0.25], ["Ir", "4e", 0, 0, 0.3729]], "relaxed_in": "r²SCAN", "starting_structure": "a guess, made by putting other elements into a known structure and scaling its cell"}, "values": {"sites": {"Ir": {"isomer_shift_mm_per_s": 2.89, "quadrupole_splitting_mm_per_s": -2.95, "Vzz_1e21_V_per_m2": -19.1, "asymmetry": 0, "Vzz_axis": "along c (towards a neighbouring Ir)", "contact_hyperfine_field_T": null}}}, "ground_state": {"method": "r²SCAN", "program": "dft", "energy_above_hull_meV_per_atom": 89, "magnetic_order": "antiferromagnetic"}, "notes_on_the_results": {"notes": ["The parameters are for atoms at rest. Velocities are for the γ ray of 73 keV. The splitting has the sign of eQVzz, for the ground level's tabulated quadrupole moment Q of +751 mb (Stone, IAEA, INDC(NDS)-0833, 2021).", "At Ir the calculation gives a contact hyperfine field of zero.", "By Löwdin's projections in the DFT code, Ir's d orbitals hold 7.93 electrons, and dxy + dx²−y² − (dxz + dyz)/2 − dz² is 0.00, with z along the axis of Vzz. These counts move charge from anions to cations, so they compare only between sites with like neighbours, and to about 0.03 electron. A positive imbalance makes Vzz more positive, but uneven p orbitals, which aren't counted, often outweigh it.", "The isomer shift is against Ir metal, from the density at the nucleus by a straight line that is fitted to the measured shifts of 7 sites. So few sites make the known error itself unsure, and five of them are complex ions, which we calculated in salts of our own choice.", "The remaining notes are on the crystal's structure and ground state.", "Only some starts reach its moments, and DFT often gives such a metal moments that the real one lacks, so this one's may not be real."]}, "run_times": {"this_property": ["r²SCAN single point with electric field gradients (10 atoms, 2,250 k-points, spin-polarised): 1.9 min on 16 vCPUs (Intel Xeon).", "r²SCAN single point with electric field gradients on a coarser k-mesh as a check (10 atoms, 1,024 k-points, spin-polarised): 3.0 min on 4 vCPUs (Intel Xeon).", "r²SCAN single point (10 atoms, 486 k-points, spin-polarised): 79 s on 4 vCPUs (AMD EPYC).", "Together these used 47 vCPU-minutes."]}}